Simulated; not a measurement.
{"formula": "CaSc2TiO6", "space_group": "R3", "property": "elastic stiffness", "method": {"name": "r²SCAN, from the stresses under strains of about 1% with the atoms relaxed, at 0 K", "program": "dft", "known_error": "In our tests of r²SCAN on semiconductors and insulators without moments, the bulk modulus was typically 6% from the measured one (167 crystals), and the shear modulus 4%, mostly too high (57)."}, "notes": ["The constants are the independent ones, in Voigt's notation, with x along a and y in the plane of a and b.", "The first three moduli are a polycrystal's, as Hill's means of Reuss's and Voigt's bounds, and they give the sound speeds and the Debye temperature. The hydrostatic bulk modulus is a single crystal's, in the limit of zero pressure. The minimum conductivity is Cahill's estimate of what vibrations alone would carry in the same solid fully disordered, at high temperature, and isn't the crystal's.", "An elastically stable crystal can still have unstable vibrations.", "The remaining notes are on the crystal's structure and ground state.", "In a wide-gap oxide of Ti, V, Nb, Ta, Mo or W, the gap in r²SCAN is typically 0 to 15% below the measured edge of absorption, by our tests."], "values": {"bulk_modulus_GPa": 172, "shear_modulus_GPa": 76.4, "young_modulus_GPa": 200, "poisson_ratio": 0.31, "elastically_stable": true, "elastic_constants_GPa": {"C11": 304, "C12": 148, "C13": 103, "C33": 249, "C44": 73.0, "C14": 9.7, "C15": 14.2}, "density_g_per_cm3": 3.84, "hydrostatic_bulk_modulus_GPa": 170, "bulk_modulus_bounds_GPa": [170, 174], "shear_modulus_bounds_GPa": [74.3, 78.5], "universal_anisotropy_index": 0.31, "bulk_over_shear_modulus": 2.25, "young_moduli_along_x_y_z_GPa": [211, 211, 202], "linear_compressibilities_along_x_y_z_per_TPa": [1.6, 1.6, 2.7], "longitudinal_sound_speed_km_per_s": 8.44, "transverse_sound_speed_km_per_s": 4.46, "mean_sound_speed_km_per_s": 4.99, "debye_temperature_K": 651, "minimum_lattice_thermal_conductivity_W_per_m_K": 1.9}, "structure": {"cell": {"a": 5.356, "c": 14.302}, "sites": [["Ca", "3a", 0, 0, 0], ["Sc", "3a", 0, 0, 0.2195], ["Sc", "3a", 0, 0, 0.7236], ["Ti", "3a", 0, 0, 0.5177], ["O", "9b", 0.0182, 0.3345, 0.1246], ["O", "9b", 0.0786, 0.7088, 0.2828]], "relaxed_in": "r²SCAN", "starting_structure": "a calculated one from the Alexandria database"}, "ground_state": {"method": "r²SCAN", "program": "dft", "energy_above_hull_meV_per_atom": 74, "magnetic_order": "none"}, "run_times": {"this_property": ["r²SCAN relaxation in a fixed cell for the elastic constants, 4 runs (10 atoms, 196 k-points, 5 steps): 17 to 28 s each on 16 vCPUs (AMD EPYC), summing to 85 s."]}}